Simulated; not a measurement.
{"material": "Al(001) on SrF₂(111) (fluorite structure)", "family": "metal films on oxides and halides", "design": {"metal": "Al(001)", "substrate": "SrF2(111)"}, "interface": "Al(001) on SrF₂(111) (fluorite structure)", "metal_structure": "fcc", "model": "A clean film on a clean face, at 0 K. It is strained to a common cell with at least six of its atoms to a layer, and never to a smaller one or a multiple of that, even where the two lattices match, so it usually meets the face at many different sites. The work of adhesion is the work to part them, or twice the metal's surface energy if that is less. The contact angle follows from it by the Young–Dupré equation.", "method": "r²SCAN+rVV10 with PAW at 450 eV, in the DFT code. The learned potential PET-MAD searched for the face's reconstruction and the film's placing, and DFT relaxed the lowest that it found, with the ceramic's lower half held and the film's outer layers rigid. There is no dipole correction. Each material's crystal and surface energy, and an insulator's band edges, were calculated once beforehand, and aren't among this design's timed runs.", "check_against_measurements": {"summary": "The work of adhesion was compared with published wetting, mostly read at second hand (Harding 1970, Ogino 1973, Li 1992, Gladkikh 2015, and others). Nearly all is of liquid drops, whose works were divided by 0.78, the median ratio of the liquids' measured tensions to the calculated surface energies. On 46 pairs, changes were 0.73 J/m² off, against 0.84 for predicting none, but changes of substrate alone were no better than predicting none, and Fe, Co and Ni on silica came out about 1 J/m² too low. So the least change is supported only for a change of metal. A single contact angle, fitted to all pairs, does better, at 0.60. Pairs that reacted in the laboratory were left out, though some are allowed here, such as Ti on MgO. The angle was not scored, and the height and the barrier are unchecked. Three pairs that were found later, on Y₂O₃ and BaTiO₃, were missed by 0.4 to 0.6 J/m², and leave those figures nearly as they are. Only 16 of the listed crystals were compared, so the rest are unchecked, as are films of Sb, Bi and compounds.", "properties": {"work of adhesion": {"bar": "missed, with an error in a change of 0.73 J/m² where at most 0.45 was allowed, and 73% of signs right where 80% were needed", "least_change_taken_as_resolved": "0.8 J/m²"}}, "failed": {"a work of adhesion's change between two substrates": "an error in a change of 0.68 J/m², against a bar of 0.45 and 0.60 for predicting no change"}}, "work_of_adhesion_J_per_m2": 0.4, "work_to_part_J_per_m2": 0.4, "work_to_part_before_sides_relax_J_per_m2": 0.73, "work_to_part_by_PET_MAD_J_per_m2": 0.26, "given_back_as_sides_relax_J_per_m2": {"film": 0.12, "ceramic": 0.21}, "contact_angle_degrees": 132, "metal_surface_energy_J_per_m2": 1.2, "ceramic_surface_energy_mean_of_both_faces_J_per_m2": 0.53, "first_layer_above_highest_ceramic_atom_angstrom": 2.18, "first_layer_to_nearest_ceramic_atom": {"Al–F": {"least_angstrom": 1.86, "mean_angstrom": 3.14, "film_atoms": 15, "film_atoms_near_the_least": 3, "near_means_within_angstrom": 0.35}, "Al–Sr": {"least_angstrom": 3.69, "mean_angstrom": 3.87, "film_atoms": 15, "film_atoms_near_the_least": 12, "near_means_within_angstrom": 0.35}}, "in_the_top_angstrom_of_a_cell_of_the_bare_face": "1 F and 1 Sr", "area_angstrom2": 115.1, "film_principal_strains": [0.0009, -0.0369], "angle_as_laid_between_film_shortest_in_plane_bond_and_face_shortest_repeat_degrees": 0.0, "k_mesh": [3, 2, 1], "electron_barrier_with_HSE06_edges_eV": 2.87, "ceramic_HSE06_gap_on_its_mesh_eV": 9.11, "barrier_range_over_the_middle_atoms_eV": 0.21, "barrier_definition": "The bulk's HSE06 conduction edge, lined up on the electrostatic potential at the slab's middle atoms, less the slab's r²SCAN+rVV10 Fermi level. The range is the span of those atoms' line-ups. That span is between single sites of a thin, relaxed slab, and isn't the mean's error. In 173 test designs the innermost atoms alone moved the mean by at most about 0.25 eV.", "bulk_HSE06_and_r2SCAN_edges_seconds_on_16_CPUs": 8, "structure_relaxed_by_PET_MAD": {"cell_angstrom": [[8.151, 0.0, 0.0], [0.0, 14.117, 0.0], [0.0, 0.0, 28.326]], "elements": ["F", "F", "F", "F", "F", "F", "F", "F", "Sr", "Sr", "Sr", "Sr", "Sr", "Sr", "Sr", "Sr", "F", "F", "F", "F", "F", "F", "F", "F", "F", "F", "F", "F", "F", "F", "F", "F", "Sr", "Sr", "Sr", "Sr", "Sr", "Sr", "Sr", "Sr", "F", "F", "F", "F", "F", "F", "F", "F", "F", "F", "F", "F", "F", "F", "F", "F", "Sr", "Sr", "Sr", "Sr", "Sr", "Sr", "Sr", "Sr", "F", "F", "F", "F", "F", "F", "F", "F", "Al", "Al", "Al", "Al", "Al", "Al", "Al", "Al", "Al", "Al", "Al", "Al", "Al", "Al", "Al", "Al", "Al", "Al", "Al", "Al", "Al", "Al", "Al", "Al", "Al", "Al", "Al", "Al", "Al", "Al", "Al", "Al", "Al", "Al", "Al", "Al", "Al", "Al", "Al", "Al", "Al", "Al", "Al", "Al", "Al", "Al", "Al", "Al", "Al", "Al", "Al", "Al", "Al", "Al", "Al", "Al", "Al", "Al", "Al", "Al"], "positions_angstrom": [[4.082, 9.411, 5.5], [6.12, 12.94, 5.5], [4.082, 2.352, 5.5], [6.12, 5.882, 5.5], [0.007, 9.411, 5.5], [2.044, 12.94, 5.5], [0.007, 2.352, 5.5], [2.044, 5.882, 5.5], [2.042, 8.235, 6.324], [4.08, 11.764, 6.324], [2.042, 1.176, 6.324], [4.08, 4.706, 6.324], [6.117, 8.235, 6.324], [0.004, 11.764, 6.324], [6.117, 1.176, 6.324], [0.004, 4.706, 6.324], [0.005, 7.059, 7.172], [2.043, 10.589, 7.172], [0.005, 0.001, 7.172], [2.043, 3.53, 7.172], [4.081, 7.059, 7.172], [6.118, 10.589, 7.172], [4.081, 0.001, 7.172], [6.118, 3.53, 7.172], [2.039, 8.234, 8.812], [4.077, 11.764, 8.812], [2.039, 1.176, 8.812], [4.077, 4.705, 8.812], [6.114, 8.234, 8.812], [0.002, 11.764, 8.812], [6.114, 1.176, 8.812], [0.002, 4.705, 8.812], [0.0, 7.059, 9.662], [2.038, 10.588, 9.662], [0.0, 0.0, 9.662], [2.038, 3.529, 9.662], [4.075, 7.059, 9.662], [6.113, 10.588, 9.662], [4.075, 0.0, 9.662], [6.113, 3.529, 9.662], [4.087, 9.441, 10.563], [6.109, 12.943, 10.547], [4.076, 2.398, 10.577], [6.103, 5.912, 10.553], [0.001, 9.386, 10.548], [2.041, 12.915, 10.561], [0.003, 2.303, 10.558], [2.05, 5.875, 10.544], [0.078, 7.028, 12.219], [1.977, 10.531, 12.265], [0.005, 13.972, 12.244], [1.886, 3.583, 12.252], [3.993, 7.135, 12.196], [6.215, 10.629, 12.207], [4.066, 14.112, 12.152], [6.272, 3.603, 12.238], [4.144, 9.478, 13.006], [6.052, 12.97, 13.027], [4.075, 2.361, 13.029], [6.044, 5.931, 12.994], [8.125, 9.337, 12.99], [2.093, 12.939, 13.033], [8.146, 2.208, 13.021], [2.091, 5.86, 13.009], [2.156, 8.258, 14.195], [4.084, 11.764, 13.72], [2.065, 1.152, 13.706], [4.083, 4.708, 13.654], [6.104, 8.24, 13.696], [-0.03, 11.556, 14.256], [6.082, 1.171, 13.694], [-0.029, 5.225, 14.381], [10.521, 22.443, 16.076], [10.734, 19.72, 16.754], [10.705, 16.864, 16.689], [10.706, 13.975, 16.707], [10.715, 25.213, 16.719], [7.862, 22.56, 16.727], [8.025, 19.614, 16.217], [7.983, 16.826, 16.752], [7.985, 14.041, 16.723], [8.027, 25.443, 16.126], [13.217, 22.515, 16.687], [13.494, 19.694, 16.746], [13.405, 16.848, 16.709], [13.408, 14.009, 16.706], [13.491, 25.304, 16.699], [12.029, 23.895, 18.778], [12.036, 21.093, 18.772], [12.064, 18.249, 18.762], [12.053, 15.433, 18.77], [12.062, 12.602, 18.757], [9.312, 23.894, 18.708], [9.316, 21.092, 18.684], [9.338, 18.279, 18.726], [9.348, 15.432, 18.764], [9.337, 12.584, 18.728], [6.6, 23.926, 18.761], [6.617, 21.083, 18.752], [6.638, 18.267, 18.758], [6.617, 15.432, 18.767], [6.637, 12.605, 18.749], [10.697, 22.493, 20.831], [10.697, 19.67, 20.831], [10.697, 16.846, 20.831], [10.697, 14.023, 20.831], [10.697, 25.317, 20.831], [7.98, 22.493, 20.831], [7.98, 19.67, 20.831], [7.98, 16.846, 20.831], [7.98, 14.023, 20.831], [7.98, 25.317, 20.831], [13.413, 22.493, 20.831], [13.413, 19.67, 20.831], [13.413, 16.846, 20.831], [13.413, 14.023, 20.831], [13.413, 25.317, 20.831], [12.055, 23.905, 22.826], [12.055, 21.082, 22.826], [12.055, 18.258, 22.826], [12.055, 15.435, 22.826], [12.055, 12.611, 22.826], [9.338, 23.905, 22.826], [9.338, 21.082, 22.826], [9.338, 18.258, 22.826], [9.338, 15.435, 22.826], [9.338, 12.611, 22.826], [6.621, 23.905, 22.826], [6.621, 21.082, 22.826], [6.621, 18.258, 22.826], [6.621, 15.435, 22.826], [6.621, 12.611, 22.826]]}, "structure_relaxed_by_DFT": {"cell_angstrom": [[8.151, 0.0, 0.0], [0.0, 14.117, 0.0], [0.0, 0.0, 28.326]], "elements": ["F", "F", "F", "F", "F", "F", "F", "F", "Sr", "Sr", "Sr", "Sr", "Sr", "Sr", "Sr", "Sr", "F", "F", "F", "F", "F", "F", "F", "F", "F", "F", "F", "F", "F", "F", "F", "F", "Sr", "Sr", "Sr", "Sr", "Sr", "Sr", "Sr", "Sr", "F", "F", "F", "F", "F", "F", "F", "F", "F", "F", "F", "F", "F", "F", "F", "F", "Sr", "Sr", "Sr", "Sr", "Sr", "Sr", "Sr", "Sr", "F", "F", "F", "F", "F", "F", "F", "F", "Al", "Al", "Al", "Al", "Al", "Al", "Al", "Al", "Al", "Al", "Al", "Al", "Al", "Al", "Al", "Al", "Al", "Al", "Al", "Al", "Al", "Al", "Al", "Al", "Al", "Al", "Al", "Al", "Al", "Al", "Al", "Al", "Al", "Al", "Al", "Al", "Al", "Al", "Al", "Al", "Al", "Al", "Al", "Al", "Al", "Al", "Al", "Al", "Al", "Al", "Al", "Al", "Al", "Al", "Al", "Al", "Al", "Al", "Al", "Al"], "positions_angstrom": [[4.082, 9.411, 5.5], [6.12, 12.94, 5.5], [4.082, 2.352, 5.5], [6.12, 5.882, 5.5], [0.007, 9.411, 5.5], [2.044, 12.94, 5.5], [0.007, 2.352, 5.5], [2.044, 5.882, 5.5], [2.042, 8.235, 6.324], [4.08, 11.764, 6.324], [2.042, 1.176, 6.324], [4.08, 4.706, 6.324], [6.117, 8.235, 6.324], [0.004, 11.764, 6.324], [6.117, 1.176, 6.324], [0.004, 4.706, 6.324], [0.005, 7.059, 7.172], [2.043, 10.589, 7.172], [0.005, 0.001, 7.172], [2.043, 3.53, 7.172], [4.081, 7.059, 7.172], [6.118, 10.589, 7.172], [4.081, 0.001, 7.172], [6.118, 3.53, 7.172], [2.039, 8.234, 8.812], [4.077, 11.764, 8.812], [2.039, 1.176, 8.812], [4.077, 4.705, 8.812], [6.114, 8.234, 8.812], [0.002, 11.764, 8.812], [6.114, 1.176, 8.812], [0.002, 4.705, 8.812], [0.0, 7.059, 9.662], [2.038, 10.588, 9.662], [0.0, 0.0, 9.662], [2.038, 3.529, 9.662], [4.075, 7.059, 9.662], [6.113, 10.588, 9.662], [4.075, 0.0, 9.662], [6.113, 3.529, 9.662], [4.088, 9.442, 10.533], [6.108, 12.941, 10.51], [4.075, 2.394, 10.55], [6.1, 5.916, 10.526], [0.001, 9.385, 10.519], [2.039, 12.914, 10.527], [0.003, 2.298, 10.517], [2.053, 5.877, 10.512], [0.09, 7.031, 12.169], [1.974, 10.525, 12.208], [0.004, 13.959, 12.191], [1.857, 3.6, 12.201], [3.98, 7.142, 12.161], [6.23, 10.63, 12.165], [4.066, 14.093, 12.11], [6.303, 3.618, 12.181], [4.146, 9.473, 13.006], [6.062, 12.957, 13.025], [4.069, 2.345, 13.021], [6.052, 5.93, 12.998], [8.137, 9.335, 12.998], [2.085, 12.928, 13.033], [8.146, 2.206, 13.013], [2.086, 5.865, 13.019], [2.153, 8.263, 14.165], [4.082, 11.758, 13.616], [2.06, 1.147, 13.58], [4.083, 4.689, 13.505], [6.112, 8.241, 13.587], [-0.028, 11.563, 14.224], [6.081, 1.169, 13.566], [-0.037, 5.3, 14.377], [10.478, 22.432, 16.06], [10.747, 19.707, 16.708], [10.697, 16.87, 16.64], [10.696, 13.975, 16.662], [10.739, 25.223, 16.663], [7.823, 22.567, 16.671], [8.032, 19.644, 16.217], [7.981, 16.828, 16.705], [7.977, 14.064, 16.67], [8.048, 25.449, 16.101], [13.211, 22.507, 16.65], [13.474, 19.693, 16.696], [13.411, 16.854, 16.663], [13.405, 14.012, 16.659], [13.495, 25.296, 16.659], [12.031, 23.898, 18.717], [12.027, 21.096, 18.712], [12.058, 18.253, 18.707], [12.05, 15.431, 18.706], [12.054, 12.601, 18.696], [9.318, 23.89, 18.624], [9.311, 21.103, 18.6], [9.331, 18.288, 18.667], [9.344, 15.431, 18.71], [9.325, 12.573, 18.655], [6.611, 23.922, 18.706], [6.614, 21.082, 18.688], [6.634, 18.27, 18.692], [6.615, 15.432, 18.713], [6.632, 12.605, 18.684], [10.693, 22.492, 20.779], [10.693, 19.668, 20.779], [10.693, 16.845, 20.779], [10.693, 14.021, 20.779], [10.693, 25.315, 20.779], [7.976, 22.492, 20.779], [7.976, 19.668, 20.779], [7.976, 16.845, 20.779], [7.976, 14.021, 20.779], [7.976, 25.315, 20.779], [13.41, 22.492, 20.779], [13.41, 19.668, 20.779], [13.41, 16.845, 20.779], [13.41, 14.021, 20.779], [13.41, 25.315, 20.779], [12.051, 23.903, 22.774], [12.051, 21.08, 22.774], [12.051, 18.256, 22.774], [12.051, 15.433, 22.774], [12.051, 12.61, 22.774], [9.334, 23.903, 22.774], [9.334, 21.08, 22.774], [9.334, 18.256, 22.774], [9.334, 15.433, 22.774], [9.334, 12.61, 22.774], [6.617, 23.903, 22.774], [6.617, 21.08, 22.774], [6.617, 18.256, 22.774], [6.617, 15.433, 22.774], [6.617, 12.61, 22.774]]}, "notes_on_the_results": {"warnings": ["The ceramic's top, from which the height is taken, is at its highest F, and 0.57 Å above the bare face's. Of the atoms in its outer 1 Å, 3 of 8 F have risen by 0.37 to 0.57 Å and 5 of 8 F have sunk by 0.18 to 0.27 Å. The rest have kept their heights within 0.1 Å."]}, "run_times": ["search of a film's placings with PET-MAD (132 atoms): 92 s on 16 vCPUs (AMD EPYC).", "r²SCAN+rVV10 relaxation of a slab, 5 runs (60 to 132 atoms): 43 to 520 s each on 16 vCPUs (AMD EPYC, Intel Xeon).", "r²SCAN+rVV10 levels of a slab (132 atoms): 140 s on 16 vCPUs (Intel Xeon)."]}